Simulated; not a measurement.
{"formula": "CsTlCdBr4", "space_group": "P2_1/m", "property": "relaxed structure and formation energy", "method": {"name": "r²SCAN+rVV10", "program": "our DFT code"}, "notes": ["A learned potential took the relaxation's first steps, and DFT finished it. No distortion of lower symmetry was looked for, except any that an order of spins or orbitals brings, so the crystal may be unstable against one.", "The values with spin–orbit coupling rest on a further run, with no atom moved. All the others leave it out. In our tests on six compounds, our DFT code and VASP differed by 0.01 eV per atom on average in the coupling's effect on the formation energy.", "The hull is built from a list of measured and predicted phases of these elements, in the same method. Most of those were relaxed by a learned potential and then loosely by DFT, which in a few left the potential's cell as it was.", "Without spin–orbit coupling, which lowers free atoms of Tl, Pb, Bi and Po, the cohesive energy is too high.", "A label such as Br1 counts that element's sites, in the structure's order.", "The formation energy is relative to bcc Cs, hcp Tl, hcp Cd and solid Br₂.", "Our list of phases has no other structure of this formula, so none was compared.", "Without spin–orbit coupling, the gap in r²SCAN+rVV10 of a halide of Tl or Pb is typically about 10% too narrow.", "With spin–orbit coupling a gap in r²SCAN+rVV10 is usually too narrow, so it needn't be nearer the real one than the gap without."], "caution": "Some of these results are doubtful; see the notes after them.", "values": {"formation_energy_eV_per_atom": -1.298, "energy_above_hull_meV_per_atom": 44, "cohesive_energy_eV_per_atom": 2.78, "band_gap_eV": 3.83, "gap_is_direct": false, "least_direct_gap_eV": 3.86, "density_g_per_cm3": 5.13, "volume_Å3_per_atom": 35.58, "magnetic_order": "none", "formation_energy_with_spin_orbit_eV_per_atom": -1.27, "band_gap_with_spin_orbit_eV": 3.5, "least_direct_gap_with_spin_orbit_eV": 3.5, "dimensions_of_bonding": 3, "is_polar": false, "nearest_neighbours_Å": {"Cd–Br": 2.56, "Tl–Br": 3.26, "Cs–Br": 3.51}, "neighbours": {"Cs": "11 Br at 3.51 to 4.25 Å and 1 Cd at 4.03 Å", "Tl": "7 Br at 3.26 to 3.69 Å and 1 Cd at 3.66 Å [2 more Br at 4.10 Å]", "Cd": "4 Br (1 at 2.56, 1 at 2.59 and 2 at 2.60 Å) and 1 Tl at 3.66 Å [CdBr₄ tetrahedron, angles 105 to 123°]", "Br1": "1 Cd at 2.56 Å, 1 Tl at 3.69 Å and 4 Cs (1 at 3.71, 2 at 3.88 and 1 at 4.14 Å)", "Br2": "1 Cd at 2.59 Å, 2 Tl at 3.26 and 3.59 Å and 1 Cs at 3.51 Å", "Br3": "1 Cd at 2.60 Å, 2 Tl at 3.28 and 3.56 Å and 3 Cs (1 at 3.76, 1 at 3.91 and 1 at 4.25 Å)"}, "lowest_mixture_of_other_formulas": [{"formula": "CsCdBr3", "space_group": "P6_3/mmc", "share_of_atoms": 0.714, "formation_energy_eV_per_atom": -1.498, "structure_is_from": "the Materials Project"}, {"formula": "TlBr", "space_group": "Pm-3m", "share_of_atoms": 0.286, "formation_energy_eV_per_atom": -0.954, "structure_is_from": "the Materials Project"}], "energy_above_that_mixture_meV_per_atom": 44}, "structure": {"cell": {"a": 6.656, "b": 7.665, "c": 10.695, "beta": 114.09}, "sites": [["Cs", "2e", 0.2037, 0.25, 0.4194], ["Tl", "2e", 0.3288, 0.25, 0.979], ["Cd", "2e", 0.6923, 0.25, 0.7986], ["Br", "2e", 0.8812, 0.25, 0.6325], ["Br", "2e", 0.9091, 0.25, 0.0623], ["Br", "4f", 0.5676, 0.0194, 0.2591]], "relaxed_in": "r²SCAN+rVV10", "before_relaxation": {"source": "a calculated one from the Alexandria database", "space_group": "P2_1/m", "cell": {"a": 7.865, "b": 7.881, "c": 9.891, "beta": 108.08}, "sites": [["Cs", "2e", 0.2388, 0.25, 0.44], ["Tl", "2e", 0.2787, 0.25, 0.9508], ["Cd", "2e", 0.7292, 0.25, 0.8182], ["Br", "2e", 0.9158, 0.25, 0.6386], ["Br", "2e", 0.9383, 0.25, 0.0814], ["Br", "4f", 0.4977, 0.0073, 0.2361]]}}, "notes_on_the_results": {"notes": ["The crystal's relaxation moved far from the starting structure.", "Through its 7 Br, Tl shares a face with 1 Cd, edges with 2 Tl and 1 Cd, and corners with 2 Tl and 2 Cd. Through its 4 Br, Cd shares a face with 1 Tl, an edge with 1 Tl, and corners with 2 Tl. That count leaves out Cs.", "No moments survive from a start with parallel spins.", "The band gap is indirect, from the zone-boundary point k = (0.5, 0, 0) to Γ. The least direct gap lies at the zone-boundary point k = (0.5, 0, 0). Here k is in the reciprocal axes of the conventional cell."], "on_the_method": {"known_error": "On compounds with a large volume per atom in our tests, it missed measured formation enthalpies by 0.06 eV per atom and volumes by 1.7% on average. Its competing phases and elements may have used any of our builds. Put on one zero, their energies agreed within 0.13 meV per atom in nine of ten, but about one magnetic run in fifty ended in another state."}}, "run_times": {"relaxation_and_ground_state": ["The learned potential PET-MAD, first guess at the structure, which DFT may not use (14 atoms): 14 s on 4 vCPUs (AMD EPYC).", "Our DFT code, r²SCAN+rVV10 single point (14 atoms, 3×3×3 k-mesh, spin-polarised): 6 s on 16 vCPUs (AMD EPYC).", "Our DFT code, r²SCAN+rVV10 single point (14 atoms, 12 k-points): 17 s on 4 vCPUs (Intel Xeon).", "Our DFT code, r²SCAN+rVV10 relaxation, 3 runs (14 atoms): from 8 s (80 k-points, 2 steps) to 27 s (24 k-points, 7 steps) on 16 vCPUs, summing to 50 s.", "Our DFT code, r²SCAN+rVV10 single point with band energies, 2 runs (14 atoms, 24 k-points): 5 s (bands at 32 k-points) and 22 s (bands at 54 k-points) on 16 vCPUs.", "Our DFT code, r²SCAN+rVV10 single point with band energies, 2 runs (14 atoms, 24 k-points, bands at 10 k-points): 19 to 20 s each on 4 vCPUs (Intel Xeon).", "Our DFT code, r²SCAN+rVV10+SOC single point with band energies, 2 runs (14 atoms, 12 k-points): 13 s (with a search for the band edges over many further k-points) and 29 s (bands at 14 k-points) on 16 vCPUs.", "Together these used 38 vCPU-minutes."]}}